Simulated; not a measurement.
{"formula": "Cs3RbAu2Sb2", "space_group": "Pm", "property": "spin–orbit splittings at the band edges", "method": {"name": "r²SCAN with spin–orbit coupling", "program": "dft", "known_error": "In our tests on 11 semiconductors with no atom heavier than tellurium, r²SCAN's split-off energies were typically 5% under the measured ones (in Carrier and Wei, arXiv:cond-mat/0403409), while its gaps are usually too narrow, and its spin splittings have had only one test against measurement (Sakano et al., arXiv:1205.3005)."}, "notes": ["The bands, and so the gap, were made self-consistent with spin–orbit coupling, with no atom moved.", "Coordinates of k are in the reciprocal axes of the conventional cell.", "The remaining notes are on the crystal's structure and ground state.", "Without spin–orbit coupling, a narrow gap in r²SCAN+rVV10 of a compound of Sb, Te, Hg or Tl can be too wide as well as too narrow."], "caution": "The crystal's structure or ground state is in some doubt; see the notes after the results.", "values": {"r²SCAN_gap_without_the_coupling_eV": 1.2, "r²SCAN_gap_with_the_coupling_eV": 1.13, "valence_top_at": "Γ", "conduction_bottom_at": "zone-boundary point k = (0, 0, 0.5)", "valence_spin_splitting_meV": 0, "valence_spin_splitting_coefficient_α_eV_Å": 0.09, "conduction_spin_splitting_meV": 0, "conduction_spin_splitting_coefficient_α_eV_Å": 0.11}, "structure": {"cell": {"a": 6.608, "b": 7.033, "c": 7.309, "beta": 110.34}, "sites": [["Cs", "1a", 0, 0, 0], ["Cs", "1a", 0.3536, 0, 0.6812], ["Cs", "1b", 0.0435, 0.5, 0.296], ["Rb", "1b", 0.6979, 0.5, 0.6141], ["Au", "2c", 0.5188, 0.2504, 0.1542], ["Sb", "1a", 0.7533, 0, 0.4118], ["Sb", "1b", 0.3002, 0.5, 0.8862]], "relaxed_in": "r²SCAN+rVV10", "starting_structure": "a calculated one from the Open Quantum Materials Database"}, "ground_state": {"method": "r²SCAN+rVV10", "program": "dft", "energy_above_hull_meV_per_atom": 4, "magnetic_order": "none"}, "notes_on_the_results": {"notes": ["Without the coupling, neither edge is a threefold level that lies clear of the other bands, so no split-off energy is given.", "Spins at the valence edge: the band's two branches lie within 1 meV of each other. Near Γ they part by 2αk, with a linear coefficient α of 0.09 eV Å roughly along [1 0 1], under 0.05 along [0 1 0], and next to nothing at right angles to both. The spins mix Rashba's pattern with Dresselhaus's. Their component along any one axis makes up at most 86% of their squared length, with each direction of k weighted by its splitting squared. Rashba's pattern makes up 30% of the spins' squared length, with the same weights.", "Spins at the conduction edge: the band's two branches lie within 1 meV of each other. Near the zone-boundary point k = (0, 0, 0.5) they part by 2αk, with a linear coefficient α of 0.11 eV Å roughly along [0 0 1], under 0.05 along [0 1 0], and next to nothing at right angles to both. The spins mix Rashba's pattern with Dresselhaus's. Their component along any one axis makes up at most 89% of their squared length, with each direction of k weighted by its splitting squared. Rashba's pattern makes up 68% of the spins' squared length, with the same weights.", "The remaining notes are on the crystal's structure and ground state.", "The crystal's relaxation moved far from the starting structure."]}, "run_times": {"this_property": ["r²SCAN single point, 2 runs (8 atoms): 18 s (36 k-points) and 42 s (120 k-points) on 4 vCPUs (Intel Xeon).", "r²SCAN single point with band energies (8 atoms, 36 k-points, bands at 93 k-points): 31 s on 16 vCPUs (Intel Xeon).", "r²SCAN single point with band energies, 2 runs (8 atoms, 36 k-points): 34 s (bands at 11 k-points) and 55 s (bands at 28 k-points) on 4 vCPUs (Intel Xeon).", "r²SCAN+SOC single point with band energies (8 atoms, 36 k-points, with a search for the band edges over many further k-points): 1.7 min on 16 vCPUs (Intel Xeon).", "Together these used 46 vCPU-minutes."]}}